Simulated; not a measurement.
{"series": "Core levels after a step on hydroxylated β-Ga₂O₃(010), with 5.8 terminal OH and 5.8 bridging OH per nm²: HfL₄ binds at O–H and loses L as HL", "what_changes": "the ligand L", "about": "These values are gathered from the members' own records, and the series may have further members that aren't given here. A pair of members is compared in the methods that have both. The methods disagree on it if two put it in opposite orders, each by more than any stated margin, and it's otherwise too close to tell if one is within that margin. Signs are counted likewise. A percentage is null where the mean size is within the margin. Agreement between methods doesn't show that they're right.", "quantities": [{"quantity": "Hf 4f7/2 binding energy from the clean face's vacuum level, in eV", "methods_and_checks": ["Plane-wave PAW DFT in VASP 6.6.1, as the difference of total energies with and without a core hole, corrected on a surface for the hole's periodic images. Each functional takes the same structure, which r²SCAN+rVV10 in our DFT code relaxed, mostly from a learned potential's proposal. Each element's binding energies are tied to one measured line, so the functionals' agreement on their size shows little, and it's their changes between members that test them. The runs have a frozen core, and on our test molecules r²SCAN's 2p shifts of Al, Si, P and S were on average 6 to 7% larger than all-electron PySCF's, by up to 0.6 eV, and some metals' were off by as large a share or more. A small shift whose initial- and final-state parts nearly cancel can be off by a larger one. A member with unlike atoms of an element gives the sort that its note names. Unless the quantity names an element, that atom can be of another element from one member to the next, as the one that binds comes first. Outside metals each face has its own zero, its vacuum level, so a change of binding energy between faces includes that of their potentials, and spectra wouldn't show it as it stands. Members can differ in their site and coverage, and their own records have the known errors."], "members": [{"member": "Cl", "note": "4f7/2 of Hf in Cl3Hf, bonded to 3 Cl, and to 3 O of the surface; its sort is unchecked against measurements", "r²SCAN": 22.39, "HSE06": 22.43, "PBEsol": 21.9}, {"member": "NEtMe", "note": "4f7/2 of Hf in C9H24HfN3, bonded to 3 N, and to 3 O of the surface; its sort is unchecked against measurements", "r²SCAN": 20.01, "HSE06": 20.03, "PBEsol": 19.65}, {"member": "NMe₂", "note": "4f7/2 of Hf in C6H18HfN3, bonded to 3 N, and to 4 O of the surface; its own record has a doubt; its sort is unchecked against measurements", "r²SCAN": 20.49, "HSE06": 20.51, "PBEsol": 20.1}], "agreement": {"margin": 0.1, "all methods": {"on_each_member's_sign": {"agree": 3, "disagree": 0}, "on_each_pair's_order": {"agree": 3, "disagree": 0}}, "HSE06 against r²SCAN": {"on_each_member's_sign": {"agree": 3, "disagree": 0}, "on_each_pair's_order": {"agree": 3, "disagree": 0}, "mean_difference": 0.0267, "mean_absolute_difference_as_percent_of_the_mean_size": 0.1, "mean_absolute_difference_in_changes_between_members_as_percent_of_their_mean_size": 0.8}, "PBEsol against r²SCAN": {"on_each_member's_sign": {"agree": 3, "disagree": 0}, "on_each_pair's_order": {"agree": 3, "disagree": 0}, "mean_difference": -0.413, "mean_absolute_difference_as_percent_of_the_mean_size": 2.0, "mean_absolute_difference_in_changes_between_members_as_percent_of_their_mean_size": 5.5}}}, {"quantity": "shift from the substrate's own line, of a surface atom that the species has changed, in eV", "methods_and_checks": ["Plane-wave PAW DFT in VASP 6.6.1, as the difference of total energies with and without a core hole, corrected on a surface for the hole's periodic images. Each functional takes the same structure, which r²SCAN+rVV10 in our DFT code relaxed, mostly from a learned potential's proposal. Each element's binding energies are tied to one measured line, so the functionals' agreement on their size shows little, and it's their changes between members that test them. The runs have a frozen core, and on our test molecules r²SCAN's 2p shifts of Al, Si, P and S were on average 6 to 7% larger than all-electron PySCF's, by up to 0.6 eV, and some metals' were off by as large a share or more. A small shift whose initial- and final-state parts nearly cancel can be off by a larger one. A member with unlike atoms of an element gives the sort that its note names. Unless the quantity names an element, that atom can be of another element from one member to the next, as the one that binds comes first. Outside metals each face has its own zero, its vacuum level, so a change of binding energy between faces includes that of their potentials, and spectra wouldn't show it as it stands. Members can differ in their site and coverage, and their own records have the known errors."], "members": [{"member": "Cl", "note": "1s of surface O bonded to 2 Ga, and to Hf of the species; its sort is unchecked against measurements", "r²SCAN": 0.24, "HSE06": 0.24, "PBEsol": 0.23}, {"member": "NEtMe", "note": "1s of surface O bonded to 2 Ga, and to Hf of the species; its sort is unchecked against measurements", "r²SCAN": -0.45, "HSE06": -0.45, "PBEsol": -0.44}, {"member": "NMe₂", "note": "1s of surface O bonded to H and Ga, and to Hf of the species; the mean of 1 at 0.63 and 1 at 1.41 in r²SCAN; its own record has a doubt; its sort is unchecked against measurements", "r²SCAN": 1.02, "HSE06": 1.0, "PBEsol": 0.95}], "agreement": {"margin": 0.1, "all methods": {"on_each_member's_sign": {"agree": 3, "disagree": 0}, "on_each_pair's_order": {"agree": 3, "disagree": 0}}, "HSE06 against r²SCAN": {"on_each_member's_sign": {"agree": 3, "disagree": 0}, "on_each_pair's_order": {"agree": 3, "disagree": 0}, "mean_difference": -0.00667, "mean_absolute_difference_as_percent_of_the_mean_size": 1.2, "mean_absolute_difference_in_changes_between_members_as_percent_of_their_mean_size": 1.4}, "PBEsol against r²SCAN": {"on_each_member's_sign": {"agree": 3, "disagree": 0}, "on_each_pair's_order": {"agree": 3, "disagree": 0}, "mean_difference": -0.0233, "mean_absolute_difference_as_percent_of_the_mean_size": 5.3, "mean_absolute_difference_in_changes_between_members_as_percent_of_their_mean_size": 5.4}}}, {"quantity": "N 1s binding energy from the clean face's vacuum level, in eV", "methods_and_checks": ["Plane-wave PAW DFT in VASP 6.6.1, as the difference of total energies with and without a core hole, corrected on a surface for the hole's periodic images. Each functional takes the same structure, which r²SCAN+rVV10 in our DFT code relaxed, mostly from a learned potential's proposal. Each element's binding energies are tied to one measured line, so the functionals' agreement on their size shows little, and it's their changes between members that test them. The runs have a frozen core, and on our test molecules r²SCAN's 2p shifts of Al, Si, P and S were on average 6 to 7% larger than all-electron PySCF's, by up to 0.6 eV, and some metals' were off by as large a share or more. A small shift whose initial- and final-state parts nearly cancel can be off by a larger one. A member with unlike atoms of an element gives the sort that its note names. Unless the quantity names an element, that atom can be of another element from one member to the next, as the one that binds comes first. Outside metals each face has its own zero, its vacuum level, so a change of binding energy between faces includes that of their potentials, and spectra wouldn't show it as it stands. Members can differ in their site and coverage, and their own records have the known errors."], "members": [{"member": "NEtMe", "note": "1s of N in C9H24HfN3, bonded to 2 C and Hf; its sort is unchecked against measurements", "r²SCAN": 401.77, "HSE06": 401.81, "PBEsol": 401.92}, {"member": "NMe₂", "note": "1s of N in C6H18HfN3, bonded to 2 C and Hf, and to Ga of the surface; its own record has a doubt; its sort is unchecked against measurements", "r²SCAN": 402.68, "HSE06": 402.76, "PBEsol": 402.83}], "agreement": {"margin": 0.1, "all methods": {"on_each_member's_sign": {"agree": 2, "disagree": 0}, "on_each_pair's_order": {"agree": 1, "disagree": 0}}, "HSE06 against r²SCAN": {"on_each_member's_sign": {"agree": 2, "disagree": 0}, "on_each_pair's_order": {"agree": 1, "disagree": 0}, "mean_difference": 0.06, "mean_absolute_difference_as_percent_of_the_mean_size": 0.0, "mean_absolute_difference_in_changes_between_members_as_percent_of_their_mean_size": 4.4}, "PBEsol against r²SCAN": {"on_each_member's_sign": {"agree": 2, "disagree": 0}, "on_each_pair's_order": {"agree": 1, "disagree": 0}, "mean_difference": 0.15, "mean_absolute_difference_as_percent_of_the_mean_size": 0.0, "mean_absolute_difference_in_changes_between_members_as_percent_of_their_mean_size": 0.0}}}, {"quantity": "C 1s binding energy from the clean face's vacuum level, in eV", "methods_and_checks": ["Plane-wave PAW DFT in VASP 6.6.1, as the difference of total energies with and without a core hole, corrected on a surface for the hole's periodic images. Each functional takes the same structure, which r²SCAN+rVV10 in our DFT code relaxed, mostly from a learned potential's proposal. Each element's binding energies are tied to one measured line, so the functionals' agreement on their size shows little, and it's their changes between members that test them. The runs have a frozen core, and on our test molecules r²SCAN's 2p shifts of Al, Si, P and S were on average 6 to 7% larger than all-electron PySCF's, by up to 0.6 eV, and some metals' were off by as large a share or more. A small shift whose initial- and final-state parts nearly cancel can be off by a larger one. A member with unlike atoms of an element gives the sort that its note names. Unless the quantity names an element, that atom can be of another element from one member to the next, as the one that binds comes first. Outside metals each face has its own zero, its vacuum level, so a change of binding energy between faces includes that of their potentials, and spectra wouldn't show it as it stands. Members can differ in their site and coverage, and their own records have the known errors."], "members": [{"member": "NEtMe", "note": "1s of C in C9H24HfN3, bonded to 2 H, N and C; its sort is unchecked against measurements", "r²SCAN": 289.84, "HSE06": 289.89, "PBEsol": 289.82}, {"member": "NMe₂", "note": "1s of C in C6H18HfN3, bonded to 3 H and N; its own record has a doubt; its sort is unchecked against measurements", "r²SCAN": 290.06, "HSE06": 290.09, "PBEsol": 290.03}], "agreement": {"margin": 0.1, "all methods": {"on_each_member's_sign": {"agree": 2, "disagree": 0}, "on_each_pair's_order": {"agree": 1, "disagree": 0}}, "HSE06 against r²SCAN": {"on_each_member's_sign": {"agree": 2, "disagree": 0}, "on_each_pair's_order": {"agree": 1, "disagree": 0}, "mean_difference": 0.04, "mean_absolute_difference_as_percent_of_the_mean_size": 0.0, "mean_absolute_difference_in_changes_between_members_as_percent_of_their_mean_size": 9.1}, "PBEsol against r²SCAN": {"on_each_member's_sign": {"agree": 2, "disagree": 0}, "on_each_pair's_order": {"agree": 1, "disagree": 0}, "mean_difference": -0.025, "mean_absolute_difference_as_percent_of_the_mean_size": 0.0, "mean_absolute_difference_in_changes_between_members_as_percent_of_their_mean_size": 4.5}}}]}